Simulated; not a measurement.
{"formula": "Sr6Sb2AsP", "space_group": "P2_1/c", "property": "band gap under pressure", "method": {"name": "r²SCAN+rVV10, from cells of slightly less and more volume with the shape and atoms relaxed, at 0 K", "program": "dft", "known_error": "In our tests of r²SCAN on nine mostly stiff crystals without moments, the gap's dE/d ln V was on average 1.0 eV from the measured one and its dE/dP 7 meV per GPa, though a soft crystal's error per GPa can be many times that."}, "notes": ["The slopes leave out spin–orbit coupling, which can change them.", "The remaining notes are on the crystal's structure and ground state.", "The gap in r²SCAN+rVV10 is typically 20 to 30% too narrow, by our tests."], "values": {"gap_slope_with_pressure_meV_per_GPa": 45.5, "gap_slope_with_log_volume_eV": -1.56, "least_direct_gap_slope_with_log_volume_eV": -1.56, "hydrostatic_bulk_modulus_GPa": 34.3}, "structure": {"cell": {"a": 7.85, "b": 8.362, "c": 13.678, "beta": 125}, "sites": [["Sr", "4e", 0.1308, 0.1908, 0.4391], ["Sr", "4e", 0.2513, 0.6953, 0.4381], ["Sr", "4e", 0.3758, 0.0548, 0.2524], ["Sb", "4e", 0.227, 0.074, 0.7498], ["As", "2a", 0, 0, 0], ["P", "2d", 0.5, 0, 0.5]], "relaxed_in": "r²SCAN+rVV10", "starting_structure": "a calculated one from the Alexandria database"}, "ground_state": {"method": "r²SCAN+rVV10", "program": "dft", "energy_above_hull_meV_per_atom": 10, "band_gap_eV": 1.36, "band_gap_with_spin_orbit_eV": 1.3, "magnetic_order": "none"}, "notes_on_the_results": {"notes": ["With 2% less and more volume (steps of 0.02 in ln V), and the shape and atoms relaxed, the pressure changes by +0.71 and −0.66 GPa, which is a bulk modulus of 34.3 GPa. Each 1% of volume changes a by 0.39%, b by 0.21% and c by 0.40%, and the angles too.", "The r²SCAN+rVV10 gap changes by +29 meV when squeezed and by −33 meV when stretched, so dE/d ln V is −1.56 eV and dE/dP is 45.5 meV per GPa.", "The gap stays direct, so the least direct gap has nearly the same slope."]}, "run_times": {"this_property": ["r²SCAN+rVV10 relaxation in a fixed cell, 9 runs (20 atoms, 60 k-points): from 17 s (1 step) to 51 s (4 steps) on 16 vCPUs, summing to 4.5 min.", "r²SCAN+rVV10 single point with band energies, 3 runs (20 atoms, 18 k-points): from 12 s (bands at 21 k-points) to 17 s (bands at 47 k-points) on 16 vCPUs (AMD EPYC), summing to 46 s.", "Together these used 84 vCPU-minutes."]}}